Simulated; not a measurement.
{"formula": "Mg", "space_group": "P6_3/mmc", "property": "the optical frequencies, with the atoms that move in each", "method": {"name": "lattice dynamics at Γ, starting from the crystal as relaxed in LDA", "program": "our DFT code", "run_in": "LDA", "as_run": ["Our DFT code calculated the vibrations at Γ by perturbation theory in LDA, for the relaxed crystal."], "in_general": "The harmonic frequencies at the zone centre of the primitive cell are calculated in the ground state's own method and magnetic order, for a metal or an insulator. They leave out the longitudinal shift, anharmonicity and the rest of the zone, so they can't show that a crystal is stable. Against 15 or more crystals' measurements, r²SCAN's and HSE06's highest frequency was typically 2 or 3% off, more if soft. Our DFT code gives the force constants, or VASP the forces on displaced atoms, from which our own scripts take them. The scripts impose the crystal's symmetry and the acoustic sum rule, and find the modes."}, "notes": ["Our DFT code calculated the vibrations at Γ by perturbation theory in LDA, for the relaxed crystal."], "values": {"lowest_optical_vibration_at_Γ_in_cm⁻¹": 129, "highest_vibration_at_Γ_without_the_longitudinal_shift_in_cm⁻¹": 258}, "structure": {"cell": {"a": 3.132, "c": 5.087}, "sites": [["Mg", "2c", "1/3", "2/3", 0.25]], "relaxed_in": "LDA", "starting_structure": "a measured one from the Crystallography Open Database"}, "notes_on_the_results": {"notes": ["Optical vibrations at Γ in cm⁻¹: 129 (×2), 258.", "The root mean square of all the frequencies at Γ, with the three acoustic ones as zero, is 129 cm⁻¹."]}, "run_times": {"this_calculation": ["Our DFT code, LDA DFPT Γ-point phonons with their ground state (2 atoms, 5,733 k-points): 27 s on 16 vCPUs (AMD EPYC)."]}}